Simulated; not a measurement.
{"film": "amorphous In–Zn oxide (In:Zn = 1:5)", "defect": "one added H", "method": "Plane-wave PAW DFT in VASP 6.6.1, with the potentials In_d, Ga_d_GW, Zn, O and H, at 450 eV, in a periodic amorphous cell of about 72 metal atoms, made self-consistent at the one k-point (¼, ¼, ¼). Each run begins with a rough one in PBEsol, which in a charged cell gives a BRMIX warning, as it starts from neutral atoms. Every run is a single point at a structure that r²SCAN relaxed in our DFT code, in a cell that a learned potential had quenched. A defect's structure is a minimum from a search about one site. It needn't be the lowest there, nor its charge the stable one. The cell has one defect for about 100 O, and a uniform background cancels any charge. Its O are matched to the perfect film's by the least movement, which also names any vacant site, and a distance from the defect is from the nearest of that site and its H. r²SCAN and LAK are meta-GGAs, and HSE06 is a screened hybrid. A shift is a core electron's binding energy, as XPS sees it, less its element's mean in the perfect cell. An initial-state shift has no hole, and is that of the depth of r²SCAN's 1s level, for the metals too. A shift with the hole comes from the cost in total energy of taking an electron from one atom's O 1s, In 3d, Ga 2p or Zn 2p shell and out of the cell, while the valence electrons relax, without spin, and the atoms and the other core electrons are held. That cost less the 1s level's depth is set against its mean over eight O, or two atoms of that metal, drawn at random from the perfect cell, and the difference is added to the initial-state shift. A defect's cell is aligned with the perfect one on the levels of the half of the atoms that lie furthest from the defect. The atoms described are any hydroxyl's O, the nearest metal to any H on metal and, where electrons are trapped, the nearby metal or pair of metals whose spheres gain most s electrons in r²SCAN. Beside an H, those must also match the metals that hold the electrons in our DFT code. If that leaves no O or no metal, the most changed one is added, which is that within 4 Å whose 1s level the defect moves most, up or down. In, Ga and Zn count as bonded to O within 2.65, 2.35 and 2.5 Å, and to H within 2.45, 2.2 and 2.25, and H to O within 1.3.", "film's_making": "The film is modelled by 6 cubic, periodic and stoichiometric cells of 150 atoms, with no surface and no hydrogen of their own. A learned potential cooled each from a melt, at 30 K/ps from 1,900 to 700 K, at no pressure. Most compositions were cooled more slowly, but those like this one then tend to crystallise. 2 more of this film's cells were dropped for beginning to crystallise. r²SCAN relaxed the cells to zero pressure, though a cube keeps a shear stress of about 1 GPa, and aged them: it put a vacancy (neutral, and +2) or a proton at each O, or a hydride beside each metal atom, relaxed, undid that and relaxed again, and kept any form that was over 0.04 eV lower with no O–O or metal–metal bond. A wider search can still find lower ones. A sputtered or ALD film isn't made so, and its structure may differ.", "known_errors": "An initial-state shift can have the wrong sign beside a defect: in our first 450 or so defects, r²SCAN's hole added 0.4 to 1.0 eV at a hydroxyl, and took 0.3 to 1.0 eV from a metal with trapped electrons, 0.2 ± 0.1 from a hydride's metal and 0.1 ± 0.2 from an O beside a vacancy. Beside a charged defect that was alone, with no free carriers, the shifts would be roughly 0.2 eV higher for each positive charge and lower for each negative one, which can be 100% of them, and that isn't added. The few drawn atoms leave the zero of the shifts with a hole unsure by about 0.04 eV, or 8% of a shift of 0.5 eV. In five defects' cells, a cutoff of 600 eV or four k-points moved r²SCAN's shifts by at most 0.01 eV, or 2% of their mean size. Between gases, such shifts were within about 5% of those of PySCF with all electrons, though each metal had only two or three gases. No larger cell was tried, and no second code has repeated a film.", "lab_check": "Against hydroxyls' measured O 1s shifts in eight crystalline hydroxides and oxyhydroxides, r²SCAN's were 14% (0.16 eV) off on average, mostly too small, which passes our bar of 25%. LAK's and HSE06's were 12% off. In amorphous InGaZnO₄, ZnGa₂O₄ and ZnAl₂O₄, seven separations of O 1s from a metal's line, less the same in that metal's own oxide, were 92% (0.23 eV) off in r²SCAN, which misses that bar, though the sources themselves scatter by 0.1 to 0.3 eV. The shifts of metal–metal bonds in GaSe and InSe had the right sign and were 33% too small, but are too few for a test. No shift at a vacancy or a hydride was checked.", "series": "XPS shifts: added H atoms in amorphous In–Zn oxide (In:Zn = 1:5)", "cell": {"name": "cell 2, site 143", "atoms_with_no_defect": "In12 Zn60 O78", "side_Å": 12.24, "film's_density_g/cm³": 5.92}, "charge": "+1", "hydrogen_is": "a hydroxyl", "atoms_within_4_Å_of_the_defect_or_described_below,_by_their_numbers_in_this_cell,_xyz_in_Å": "H 150: 0.00 0.00 0.00; O 93: 0.12 -0.36 -0.89; Zn 12: 2.07 -0.71 -1.19; Zn 16: -0.78 -2.12 -1.08; Zn 64: -0.73 1.04 -2.24; O 82: 1.08 1.80 1.62; Zn 68: 0.81 0.16 2.57; Zn 37: -2.82 -0.08 0.16; O 148: -2.21 -1.98 0.28; Zn 23: -0.74 2.61 1.25; O 78: -2.29 1.44 1.34; O 143: -1.00 -0.59 2.83; O 131: -2.59 0.75 -1.64; O 72: 2.74 1.11 -1.20; Zn 27: 2.67 2.02 0.54; Zn 14: -1.54 -2.30 2.05; O 124: 2.63 -2.23 0.05; O 149: 2.68 -0.49 2.13; Zn 50: 1.88 -2.30 1.90; O 138: 0.35 2.59 -2.51; O 116: 0.21 -3.19 2.22; O 119: 0.15 -3.82 -0.83; O 99: -0.68 -0.01 -3.87", "about_this_form": ["The film doesn't go back once this defect is undone, so its changes include a lasting rearrangement."], "atoms": [{"line": "O 1s of atom 93", "is": "a hydroxyl's O", "neighbours_(and_how_many_O_each_metal_has)": "Zn at 1.98 Å (4 O), Zn at 2.00 Å (4 O), Zn at 2.13 Å (4 O); H at 0.968 Å", "from_the_defect_Å": 0.97, "in_the_perfect_film": "Zn at 1.95 Å (4 O), Zn at 1.96 Å (4 O), Zn at 2.06 Å (4 O), Zn at 2.10 Å (4 O)", "moved_from_there_Å": 0.39, "initial-state_shift_in_r²SCAN_eV": 1.57, "of_which_the_change_from_the_perfect_film_eV": 1.19, "shift_with_the_hole_eV": {"r²SCAN": 2.48, "LAK": 2.64, "HSE06": 2.57}}, {"line": "Zn 2p of atom 12", "is": "the most changed metal within 4 Å", "neighbours": "O at 1.93, 1.94, 2.00 and 2.05 Å; nearest metal Zn at 2.85 Å", "from_the_defect_Å": 2.49, "in_the_perfect_film": "O at 1.96, 1.96, 1.97 and 2.09 Å; nearest metal Zn at 2.93 Å", "moved_from_there_Å": 0.12, "initial-state_shift_in_r²SCAN_eV": 0.27, "of_which_the_change_from_the_perfect_film_eV": 0.18, "shift_with_the_hole_eV": {"r²SCAN": 0.31, "LAK": 0.3, "HSE06": 0.36}}], "other_atoms_within_4_Å": {"columns": "the atom (and its neighbours), its distance from the defect in Å, its initial-state shift in r²SCAN, and the change in that from the perfect film, in eV", "rows": ["Zn 16 (4 O) 2.50 0.03 0.11", "Zn 64 (4 O) 2.58 -0.03 0.08", "O 82 (Zn4) 2.65 0.32 0.31", "Zn 68 (4 O) 2.70 0.72 0.18", "Zn 37 (4 O) 2.83 0.17 0.03", "O 148 (Zn4) 2.98 -0.15 0.11", "Zn 23 (4 O) 2.98 -0.24 0.03", "O 78 (InZn3) 3.02 0.12 0.04", "O 143 (InZn3) 3.06 0.08 -0.03", "O 131 (InZn3) 3.15 0.14 0.13", "O 72 (Zn4) 3.19 -0.12 0.08", "Zn 27 (4 O) 3.39 0.12 0.05", "Zn 14 (4 O) 3.45 -0.03 -0.07", "O 124 (In2Zn2) 3.45 0.57 0.26", "O 149 (InZn3) 3.46 0.41 0.17", "Zn 50 (4 O) 3.53 0.69 0.09", "O 138 (InZn3) 3.62 -0.11 0.05", "O 116 (Zn4) 3.90 0.38 0.00", "O 119 (InZn3) 3.91 0.33 0.13", "O 99 (Zn4) 3.93 -0.53 0.01"]}, "initial-state_shifts_in_r²SCAN_of_the_cell's_77_O_other_than_a_hydroxyl's": {"mean_change_from_the_perfect_film_of_the_12_within_4_Å_eV": 0.11, "greatest_eV": {"here": 0.8, "at_the_same_sites_in_the_perfect_film": 0.79}, "number_over_+0.8_eV": {"here": 0, "at_the_same_sites_in_the_perfect_film": 0}}, "rough_addition_to_the_shifts_beside_the_defect_if_it_were_alone,_with_no_background_or_free_carriers,_as_a_point_charge_in_the_film's_calculated_static_permittivity_eV": 0.23, "mean_seconds_for_one_hole_on_16_vCPUs,_with_the_last_two_starting_from_r²SCAN's_orbitals": {"the start in PBEsol": 214, "r²SCAN": 310, "LAK": 510, "HSE06": 2646}, "run_times": ["r²SCAN ground state, with core levels and field gradients, in VASP, 2 runs (150 to 151 atoms): 461 to 463 s each on 16 vCPUs (AMD EPYC, Intel Xeon).", "single points with a core hole in r²SCAN, then LAK, then HSE06, in VASP, 2 runs (151 atoms): 3,663 to 3,701 s each on 16 vCPUs (AMD EPYC).", "LAK ground state, with core levels and field gradients, in VASP (151 atoms): 387 s on 16 vCPUs (AMD EPYC).", "HSE06 ground state, with core levels and field gradients, in VASP (151 atoms): 2,158 s on 16 vCPUs (AMD EPYC)."]}